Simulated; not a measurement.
{"material": "amorphous Si₈₅Mg₁₅ oxynitride with 50% N", "nominal_atomic_percent": {"Mg": 6.05, "N": 29.84, "O": 29.84, "Si": 34.27}, "how_its_cells_were_made": "The learned potential PET-MAD-S 1.6 cooled 6 melts of about 100 atoms (starting temperature 3900 to 4100 K) at 86 to 91 K/ps, with its pressure corrected to DFT's, to 45% of their starting temperature, and then to 300 K in a few ps. VASP, in r²SCAN+rVV10 without spin, then relaxed each glass's atoms and volume at 0 K. Springs kept the hot anions from pairing. So fast a quench leaves more disorder than a real glass has, and the composition may really crystallise or unmix.", "cell": "Number 3 of 6. One cell's values scatter about the glass's.", "atoms_in_the_cell": {"Mg": 6, "N": 30, "O": 29, "Si": 34}, "structure": {"method": "A learned potential's quench, last relaxed in r²SCAN+rVV10 by our DFT code.", "cubic_cell_side_angstrom": 10.579, "positions_angstrom": {"Mg": [[7.19, 9.05, 8.56], [9.85, 6.46, 8.47], [3.0, 4.27, 1.62], [7.75, 4.02, 7.28], [3.97, 7.27, 0.57], [9.75, 9.03, 6.16]], "N": [[10.56, 3.06, 10.03], [9.12, 1.46, 0.86], [0.96, 2.68, 7.44], [2.04, 0.15, 6.68], [9.5, 9.72, 0.47], [1.44, 6.89, 4.36], [7.58, 1.98, 6.71], [5.1, 9.05, 10.47], [1.77, 5.24, 6.24], [7.63, 3.2, 10.34], [5.04, 9.95, 2.65], [6.53, 5.17, 8.58], [2.02, 9.58, 3.98], [8.7, 2.63, 4.22], [1.04, 1.76, 4.2], [3.15, 2.94, 5.78], [9.44, 4.15, 1.85], [3.75, 4.29, 8.24], [9.47, 0.97, 8.57], [8.35, 5.7, 3.45], [3.39, 1.48, 3.36], [2.19, 7.57, 1.71], [2.45, 4.26, 3.51], [4.67, 5.55, 6.32], [9.78, 7.03, 1.37], [1.19, 0.67, 1.66], [7.14, 5.61, 1.01], [1.36, 0.66, 9.48], [3.44, 1.52, 8.16], [2.59, 3.0, 10.48]], "O": [[7.24, 0.48, 9.62], [6.72, 8.08, 3.92], [0.28, 7.53, 6.99], [9.63, 4.78, 7.17], [4.32, 10.29, 5.22], [8.23, 9.77, 7.13], [0.54, 7.58, 10.03], [9.71, 0.21, 3.24], [3.94, 7.79, 3.85], [5.54, 8.77, 7.72], [4.3, 6.87, 9.04], [5.55, 5.35, 3.55], [8.64, 7.94, 9.3], [5.29, 2.57, 9.66], [9.74, 0.59, 5.8], [10.53, 4.5, 4.43], [2.73, 8.19, 6.24], [1.4, 5.27, 0.68], [5.99, 1.08, 1.05], [6.58, 3.87, 5.4], [3.05, 9.19, 8.77], [4.48, 5.27, 1.07], [3.57, 0.55, 0.53], [7.12, 6.31, 5.66], [8.97, 5.3, 9.85], [6.07, 1.49, 4.28], [9.18, 7.95, 4.77], [1.1, 5.07, 8.73], [5.45, 7.38, 1.9]], "Si": [[2.36, 7.96, 3.35], [9.19, 3.11, 0.51], [2.52, 2.73, 4.19], [2.53, 0.05, 8.38], [0.89, 6.87, 0.93], [5.91, 5.34, 5.16], [0.59, 4.36, 7.31], [3.81, 2.85, 9.16], [2.83, 9.68, 5.55], [4.97, 5.58, 8.15], [8.61, 0.75, 7.07], [4.57, 8.57, 8.93], [1.53, 7.11, 6.08], [4.97, 10.35, 0.95], [7.95, 7.08, 4.45], [8.7, 5.75, 1.74], [8.84, 0.44, 10.08], [9.6, 8.11, 10.58], [2.13, 1.21, 0.33], [9.18, 4.18, 3.56], [1.89, 0.55, 3.23], [5.32, 8.35, 3.19], [3.38, 4.46, 6.56], [5.73, 5.76, 1.96], [2.39, 1.85, 6.84], [0.28, 1.85, 8.83], [1.26, 4.14, 10.08], [10.06, 0.3, 1.65], [4.78, 0.57, 3.88], [7.41, 4.92, 10.0], [9.94, 1.4, 4.38], [6.56, 1.88, 10.34], [1.4, 5.21, 4.38], [7.18, 2.36, 5.12]]}}, "density": {"method": "The volume that VASP's r²SCAN+rVV10 gave after the learned potential's quench.", "known_error": "It was 4% from the measured density (root mean square) in 45 oxide glasses and dense films.", "g_per_cm3": 2.78}, "thermal_conductivity": {"method": "Calculated by the harmonic theory of Allen and Feldman, in r²SCAN+rVV10 without spin, by our plane-wave PAW DFT code. That relaxed the cell's atoms again at its volume, to 0.003 eV/Å, and found its force constants by perturbation theory, at 500 eV and Γ. They were interpolated to 4×4×4 wavevectors, with the long-ranged forces of the Born charges. A mode's diffusivity sums its couplings to the others by the heat flux, and we gave that sum's delta function a Gaussian's standard deviation of 1.7 meV, which is four spacings of the lower half of the modes. The modes have Bose–Einstein statistics, and the structure is frozen at every temperature. Anharmonicity, the long free paths of sound waves, any electrons' heat and a film's interfaces are left out.", "known_error": "It usually reads low, and it failed its check on films. For about 55 bulk oxide glasses at room temperature, it gave a median 0.8 of the measured value, and 0.65 to 1.1 for eight in ten. About a quarter of those were measured as diffusivities, which we multiplied by our own heat capacities. For 19 oxide and nitride films the median was 0.8 too, but that range was 0.5 to 1.6, and it predicted the changes between one laboratory's films no better than assuming none. In–Zn and In–Ga–Zn oxides read 0.45 to 0.75, and no oxide of Hf or Zr could be checked. Other temperatures are nearly unchecked, and the cold values can be much lower still, as Si₃N₄'s was at 100 K.", "cautions": ["Some of these results are doubtful; see the notes after them."], "at_300_k_w_per_m_k": 1.15, "along_x_y_and_z_at_300_k_w_per_m_k": [1.09, 1.28, 1.07], "by_temperature_w_per_m_k": {"100 K": 0.456, "150 K": 0.706, "200 K": 0.896, "250 K": 1.04, "300 K": 1.15, "400 K": 1.29, "500 K": 1.39, "600 K": 1.44}, "notes_on_the_results": {"cautions": ["In this cell, halving or doubling the Gaussian changes the value at 100 K by 12%."]}}, "dielectric_response": {"method": "Perturbation theory in r²SCAN+rVV10 by our DFT code, on a shifted 2×2×2 mesh, with the ions' part from the harmonic modes at Γ. One soft mode can dominate that part in a cell.", "known_error": "These weren't themselves checked against measurements. In 356 oxide cells both constants were a median 2% above those of a method in VASP, whose static constant erred by about 25% against measured oxides. That one was 1.6 to 1.8 times too high for five of nine films with much La or Zr, and only 0.4 to 0.6 of the four highest measured constants, those of Nb₂O₅, SrTa₂O₆, LaLuO₃ and a bismuth borate.", "electronic_dielectric_constant": 3.13, "static_dielectric_constant": 6.65, "mean_born_charges_e": {"Mg": 2.11, "N": -2.2, "O": -1.85, "Si": 3.15}}, "run_times": ["r²SCAN+rVV10 relaxation, perturbation theory with a field and Allen–Feldman sums in our DFT code (99 atoms): 335 s on 16 vCPUs (AMD EPYC)."]}